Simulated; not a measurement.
{"fragment": "Ir(CH2CHCH2)", "formula": "IrC3H5", "covered_by": "AlCl*, 6 in the cell, or 5.9 a nm²", "face": "IrAl(110)", "about": "Part of a network of reactions for the thermal atomic layer deposition of IrAl on itself. The slab was cut from the crystal at rev-vdW-DF2's lattice (a = 3.006 Å), and is 6.5 Å thick, with its lowest 50% of atoms held and Al and Ir outermost. In rev-vdW-DF2 it had the lowest surface energy, by only 1 to 3%, of 8 endings of 5 low-index faces that aren't polar, each in its smallest cell, at chemical potentials midway between those of the film's equilibria with its two neighbouring solids. In rev-vdW-DF2's tests of this slab with Cl, CO and an adatom, a finer k-mesh than the energies' moved an energy of adsorption by up to 0.04 eV (2.2%), a wider cell (where the site was the same) by 0.02 eV (1.0%), and more held layers by 0.08 eV (4.1%), where the percentages are of those energies' mean size.", "method": "Plane-wave PAW DFT in our DFT code. rev-vdW-DF2 made the structures and vibrations, from starts that learned potentials proposed, and r²SCAN+rVV10, optB88-vdW and RPBE are single points on those structures. optB88-vdW is close kin to rev-vdW-DF2, so their agreement shows little. RPBE has no dispersion, so it binds large fragments too weakly, to the slab and to each other. A star marks what is adsorbed. Energies are electronic, with no zero-point energy unless they say so. PET-MAD ran with D3 dispersion. The slab is Al32Ir32, with its lowest 32 atoms held, in a cell of 1.02 nm² by 25 Å, with a dipole correction. Its k-mesh is 2×2 shifted for structures and 3×3 for energies, which are extrapolated from a Gaussian smearing of 0.2 eV. Each energy had a search for lower electronic states. rev-vdW-DF2's also tested for a magnet, and the other methods have spin only where it found one. In a bond or a structure the slab's atoms are marked (s) and the layer's (l), and z is from the slab's highest atom under the layer alone. Atoms count as bonded within 1.22 times the sum of their covalent radii plus 0.1 Å, and hollows of different stacking aren't told apart. Wavenumbers are with the slab held still, so by the reduced mass the stretch of a bond to one of its atoms is too low, by up to about half where that atom is much the lighter. The layer is held still too, so the stretch of a heavy atom's bond to one of its light atoms can be several times too low. The layer's copies are spectators, and whatever the equation names is added to them. Every structure has that same count, which stay whole on the slab but are arranged anew, and its energy is taken against the layer alone, as its own search arranged it, which needn't be the lowest way. What is added can squeeze the spectators into the rest of a small cell, which can cost more than on a wide face at this coverage. Only a metal atom that is added, bare or in a complex, may bond to spectators, and not if one of its ligands is their like. Any other bond to one counts as another species, and so as another step. Whether such a layer would form, or last at a process's temperature, isn't tested here.", "the_layer_alone_in_rev-vdW-DF2": {"copies_by_their_bonds": {"Al to 2 Al and 2 Ir": 6}, "contacts_of_bonding_length_between_copies": {"Al–Al": 1, "Al–Cl": 2}}, "known_errors": ["Against 9 binding energies of H, O and small molecules on Ru, Rh and Ir, derived from measurements, the mean absolute error was 0.33 eV (29% of the mean size) in rev-vdW-DF2, 0.49 (43%) in r²SCAN+rVV10, 0.33 (29%) in optB88-vdW and 0.29 (25%) in RPBE. In rev-vdW-DF2, all of them were too strong. RPBE's error is mostly that of NH₃ and two alkanes, which it binds too weakly or not at all. In rev-vdW-DF2, 7 differences between them of over 0.2 eV (0.61 on average) were 25% off, and 100% had the right sign. So rev-vdW-DF2 missed our pass mark (0.2 eV and 25%, with differences under 50% off and 85% right in sign). Trends between faces are barely tested. No measured case had a halogen, a precursor or a large ligand, or was on Mo or a compound.", "In all 26 whole reactions that were checked against tabulated enthalpies (of metal halides, carbonyls and RuO₄), all four methods put the way from the gaseous precursor to the film too far uphill, by a mean 1.6 to 1.9 eV a molecule (47% to 57% of the mean size). Their spread doesn't show this error, and how it's shared among the steps is unknown.", "That check is of clean faces. Among spectators only two values were checked, water's binding among O on Ru and CO's barrier to burning among O on Rh (with 0.44 of a layer, against the measured 0.5), and the mean absolute error was 0.18 eV (20% of the mean size) in rev-vdW-DF2, 0.33 (37%) in r²SCAN+rVV10, 0.18 (21%) in optB88-vdW and 0.27 (30%) in RPBE. These are too few for a pass.", "A lower arrangement may exist. A fragment that is no step's reactant has seldom had such a start.", "Of 161 random states and tops on covered faces, a search twice as long from another seed found one lower by over 0.1 eV for 29 (18%), by 1.12 eV at most, and only a higher one for 25. It found one for 1 of the 2 that had none.", "In 14 random cases with no spin in the narrower cells, VASP's r²SCAN+rVV10 gave the saddles' heights over their two ends within 0.008 eV of this program's on average (1.0% of their mean size), and 0.04 eV at worst."], "search": "The learned potential PET-MAD relaxed 72 starts, and then 32 changes to the lowest. Some were set aside, as it bonded to a spectator (18 starts); a spectator broke up (13 starts); a spectator rose out of contact with the slab (1 start). Another learned potential relaxed the lowest again. DFT relaxed 5 of the proposed structures.", "reaction": "Ir(solid) + 3 CH4(g) → Ir(CH2CHCH2)* + 3.5 H2(g)", "its_energy_eV": {"covered": {"rev-vdW-DF2": 1.66, "r²SCAN+rVV10": 1.85, "optB88-vdW": 1.6, "RPBE": 3.13, "range": "1.53 eV, 74% of their mean size (0.25 eV without RPBE)", "signs": "agree"}, "clean": {"rev-vdW-DF2": 3.07, "r²SCAN+rVV10": 3.29, "optB88-vdW": 2.96, "RPBE": 3.71}}, "rise_from_the_clean_face_eV": {"rev-vdW-DF2": -1.41, "r²SCAN+rVV10": -1.44, "optB88-vdW": -1.36, "RPBE": -0.58, "range": "0.86 eV, 72% of their mean size (0.08 eV without RPBE)", "signs": "agree"}, "in_rev-vdW-DF2": {"bonded": "Ir to 2 Al and 2 Ir; C to 1 Ir; Ir to a spectator's Al (×2)", "bonded_on_the_clean_face": "Ir to 2 Al and 1 Ir", "bonds_to_the_slab_Å": {"Ir1–Al(s)": [2.49, 2.52], "Ir1–Ir(s)": [2.83, 2.98], "C7–Ir(s)": [2.22]}, "own_bonds_Å": {"Ir1–C2": 2.17, "C2–H3": 1.09, "C2–H4": 1.09, "Ir1–C5": 2.18, "C2–C5": 1.42, "C5–H6": 1.1, "C5–C7": 1.48, "C7–H8": 1.1, "C7–H9": 1.1}, "bader_charge_e": -1.93, "bader_charges_e": {"Ir1": -1.72, "C2": -0.12, "H3": 0.06, "H4": 0.04, "C5": -0.08, "H6": 0.03, "C7": -0.12, "H8": 0.01, "H9": -0.03}, "work_function_eV": {"the_layer_alone": 5.34, "with_it": 5.12}, "wavenumbers_cm-1": "99 117 139 145 157 191 365 391 434 504 723 747 879 910 940 1005 1082 1186 1209 1351 1402 1456 2895 2989 3013 3018 3108", "to_the_nearest_spectators_Å": ["Ir1–Al(l) 2.43", "Ir1–Al(l) 2.45", "H3–Cl(l) 2.95"], "structure_Å": "Ir1 0.00 0.00 1.87; C2 0.94 -0.40 3.79; H3 1.71 0.35 3.97; H4 0.20 -0.53 4.58; C5 1.21 -1.49 2.91; H6 0.56 -2.37 2.98; C7 2.46 -1.69 2.14; H8 3.23 -0.97 2.43; H9 2.86 -2.71 2.33; Al(s) 1.15 1.12 -0.03; Al(s) -0.69 -1.50 -0.04; Ir(s) -1.58 1.12 -0.19; Ir(s) 1.90 -1.36 0.02; Al(l) -2.43 -0.04 1.90; Al(l) -0.74 2.34 1.94; Cl(l) 3.51 2.66 3.62"}, "doubts": ["Some of these results are doubtful; see the notes after them."], "notes_on_the_results": {"doubts": ["In rev-vdW-DF2 2 of 5 starts of Ir(CH2CHCH2)* didn't stay as they were. The lowest of those bonded to a spectator, or changed or pushed off one, 0.00 eV above the given state."]}, "run_times": ["a search for a fragment's layers with the learned potential PET-MAD (86 atoms): 1,811 s on 16 vCPUs (AMD EPYC).", "anneals by molecular dynamics, and relaxations with a learned potential, and not DFT (76 atoms): 83 s on one shared H100.", "relaxations with a learned potential, and not DFT, 2 runs (76 to 85 atoms): 1 s each on one shared H100.", "rev-vdW-DF2 relaxation of a slab in our DFT code, 9 runs (76 to 85 atoms): 79 to 243 s each on 16 vCPUs (AMD EPYC, Intel Xeon).", "rev-vdW-DF2 single point on a slab in our DFT code, with a search for lower electronic states, 3 runs (76 to 85 atoms): 31 to 419 s each on 16 vCPUs (AMD EPYC, Intel Xeon).", "a search for a fragment's poses with the learned potential PET-MAD (73 atoms): 924 s on 16 vCPUs (Intel Xeon).", "a search for a fragment's poses among spectators with the learned potential PET-MAD (85 atoms): 614 s on 16 vCPUs (Intel Xeon).", "r²SCAN+rVV10 single point on a slab in our DFT code, with a search for lower electronic states, 2 runs (76 to 85 atoms): 145 to 189 s each on 16 vCPUs (AMD EPYC, Intel Xeon).", "optB88-vdW single point on a slab in our DFT code, with a search for lower electronic states, 2 runs (76 to 85 atoms): 44 to 49 s each on 16 vCPUs (AMD EPYC).", "RPBE single point on a slab in our DFT code, with a search for lower electronic states, 2 runs (76 to 85 atoms): 43 to 83 s each on 16 vCPUs (AMD EPYC, Intel Xeon).", "rev-vdW-DF2 force constants of an adsorbate by finite differences in our DFT code, 2 runs (85 atoms): 460 to 793 s each on 16 vCPUs (AMD EPYC, Intel Xeon)."]}